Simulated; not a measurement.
{"film": "amorphous Na₂Si₂O₅", "guest": "Ti", "charge": "0", "method": "Plane-wave PAW DFT in our DFT code, at Γ, in fixed periodic cells with one added atom of the guest. Many starts were proposed by a learned potential, and r²SCAN found every structure here, with a cutoff of 330 eV, coarse grids and a held total spin. Energies are single points at those structures, with a free spin and the program's search for lower electronic states, in r²SCAN, r²SCAN+rVV10 and PBEsol at 570 eV, and in HSE06 and DD-PBE0 at 510 eV. (The cutoffs are smooth, and the program's warnings quote their upper ends, 10% higher.) Another method may prefer another site, spin or path than r²SCAN's. DD-PBE0 is PBE0 with 1/ε∞ of exact exchange, here 0.44. A full shell with a wide gap was tested for a magnetic state only in r²SCAN. There is no spin–orbit coupling, and no thermal or zero-point term. A cell's highest filled and lowest empty Kohn–Sham levels are given where they lie at the guest, shifted for its images, which can put them outside the gap.", "cells": "The film is modelled by 6 periodic cells, with no surface, which were chosen from 8 for a low energy, a wide gap and few dangling bonds. First the learned potential PET-MAD-S 1.6 quenched them from the melt at a median rate of about 70 K/ps, with springs to keep hot anions from pairing. r²SCAN, in an earlier build of our DFT code, then aged each by keeping whichever of over 100 local disturbances lowered it, and r²SCAN+rVV10 relaxed it to zero stress. This record uses 2 of them.", "check_against_measurements": "This film and charge haven't been checked. In the method's main check, which it missed, singly charged ions' barriers in SiO₂ and As₂Se₃ were about a quarter too low. Six looser comparisons were from 56% too low to 31% too high, and four disputed or doubtful measurements were missed by factors of 2 to 9.", "known_errors": "Cells' barriers scatter by a median 21% of their mean. A missed chain leaves a barrier too high, and a missed site too low. Searched twice as hard from another seed, 11 barriers under 2.8 eV moved by a mean of 7% (37% at worst). Higher ones are usually too high: 11 moved by a mean of 12% (39% at worst), mostly downwards. The RPA, at r²SCAN's structures, differed from 113 full shells' barriers by a mean of 4%, and VASP's r²SCAN from 14 barriers by 1%. In cells four times as large, 9 barriers at charge +1 moved by a mean of 1.4%, and 3 other saddles weren't found again. Real films have rarer and deeper traps, and other defects, than a few small cells do.", "film_alone": {"atoms_in_a_cell": {"Na": 24, "O": 60, "Si": 24}, "density_g_per_cm3": 2.49, "r²SCAN_permittivity_at_Γ_as_a_median_of_three_cells": {"static": 5.92, "optical": 2.27}, "gap_at_Γ_eV": {"r²SCAN": 4.28, "r²SCAN+rVV10": 4.16, "PBEsol": 3.69, "HSE06": 5.36, "DD-PBE0": 8.0}}, "definitions": "A cell's barrier is the highest top on the lowest chain of hops found that takes the guest from its lowest site to a site at least 10 Å away, and counts from the lowest site. The search, in r²SCAN, pulled the guest from the low sites in many directions, ran elastic bands between some of them, converged the saddles that mattered, and relaxed to both sides of each. The other methods were run only at the first site and r²SCAN's one or two highest tops, so they can miss their own highest. It's that atom's own barrier, with no field and no other defect. The charge is the whole cell's, and the barrier has no correction for its images. The film's strain energy is that of its atoms as they stand, with the guest taken away, over the untouched film. Its lasting change compares the last site with the first, each emptied and relaxed. Two of the film's atoms count as bonded up to 0.33 Å over their covalent radii's sum, unless both are Si, Ge, B or P and they share two or more N, O or C neighbours. A bond is listed as broken or made only if their distance also changes by over 0.5 Å, and a metal's contacts with metals, Si or Ge aren't listed.", "this_charge's_mean_energy_over_the_stablest_at_mid-gap_eV": {"r²SCAN": 2.4, "HSE06": 3.44}, "mean_barrier_eV": {"r²SCAN": 2.53, "r²SCAN+rVV10": 2.54, "PBEsol": 2.67, "HSE06": 2.48, "DD-PBE0": 2.59}, "methods_spread_percent_of_r²SCAN's": 8, "methods_agree_on_the_cells'_order": true, "rates": {"about": "log₁₀ of the rate a second of such a move, from each method's mean barrier, with an assumed prefactor of 10¹³ a second, no field, and the film and the charge unchanged. An error of 0.2 eV is 1.5 powers of ten at 400 °C.", "100 °C": {"r²SCAN": -21.2, "r²SCAN+rVV10": -21.3, "PBEsol": -23.1, "HSE06": -20.5, "DD-PBE0": -22.0, "r²SCAN's_slowest_and_fastest_cells": [-21.4, -20.9]}, "400 °C": {"r²SCAN": -5.9, "r²SCAN+rVV10": -6.0, "PBEsol": -7.0, "HSE06": -5.6, "DD-PBE0": -6.4, "r²SCAN's_slowest_and_fastest_cells": [-6.1, -5.8]}}, "by_cell": {"cell 1": {"search": "448 pulls (24 of them drawing together atoms of the film that had lost a bond) and 11 bands met 295 sites and 33 converged saddles, in 22,451 force calls, of which the last 4,392 gained little or nothing.", "barrier_eV": {"r²SCAN": 2.51, "r²SCAN+rVV10": 2.52, "PBEsol": 2.62, "HSE06": 2.48, "DD-PBE0": 2.59}, "r²SCAN": {"lowest_site": {"film's_bonds_changed": {"broken": {"Na–O": 22, "Si–O": 2}, "made": {"Na–O": 20, "Si–O": 1}}, "neighbours_Å": "O 1.94, O 2.06, O 2.12, O 2.20", "guest's_Bader_charge_e": 1.5, "cell's_moment_μB": 2.0, "guest's_Hirshfeld_moment_μB": 1.63, "highest_filled_level": {"over_the_film's_valence_edge_eV": 3.13, "share_on_the_guest": 0.84}, "film's_strain_energy_eV": 7.29, "atoms_within_3.6_Å_of_the_guest_xyz": "O 1.85 -0.10 0.59; O -1.82 -0.08 -0.96; O -0.34 1.06 1.80; O 0.49 -1.34 -1.67; O -1.92 -1.98 0.85; Si -2.74 -1.23 -0.35; Si 1.08 -2.72 -1.13; Na 2.65 1.63 -0.77; Si 3.08 -1.04 0.04; Si 0.55 2.17 2.54; Na -2.06 2.23 -1.67; O 2.37 -2.59 -0.13; Na 1.94 -0.14 -2.99; Na -2.15 2.56 1.31; O -0.11 -3.57 -0.38"}, "highest_top": {"distance_from_the_lowest_site_Å": 5.6, "film's_bonds_changed_since_then": {"broken": {"Na–O": 17}, "made": {"Na–O": 18}}, "neighbours_Å": "O 2.07, O 2.08, O 2.09, O 2.40, Na 3.34", "guest's_Bader_charge_e": 1.53, "cell's_moment_μB": 2.0, "guest's_Hirshfeld_moment_μB": 1.71, "highest_filled_level": {"over_the_film's_valence_edge_eV": 2.12, "share_on_the_guest": 0.83}, "lowest_empty_level": {"over_the_film's_valence_edge_eV": 3.31, "share_on_the_guest": 0.78}, "film's_strain_energy_eV": 7.89, "atoms_within_3.6_Å_of_the_guest_xyz": "O -0.71 1.91 -0.37; O 0.47 0.26 2.01; O -1.41 -1.53 -0.23; O 1.18 -1.89 0.90; Si 0.52 -1.31 2.30; O -1.62 0.73 -2.40; Si -2.14 1.79 -1.23; Si -1.55 -2.57 0.98; O -1.03 -1.85 2.39; O 1.38 0.23 -3.00; O -3.18 0.95 -0.32; Na 2.83 1.65 0.65; Na -0.70 -2.28 -2.37; Na 1.01 2.32 -2.31; Si -0.11 3.49 0.18; Si 0.98 -3.41 0.22; O 1.20 3.18 1.08"}, "hops": [{"top_eV": 2.49, "top_is": "the highest point of a pull or a band, as no saddle converged", "neighbours_at_the_top_Å": "O 1.97, O 2.05, O 2.25, O 2.47", "next_site_eV": 1.06, "neighbours_there_Å": "O 2.07, O 2.16, O 2.18, O 2.36, O 2.43, O 2.45", "guest_moves_Å": 4.1, "film's_largest_move_Å": 3.0}, {"top_eV": 2.25, "neighbours_at_the_top_Å": "O 2.17, O 2.22, O 2.22, O 2.25, O 2.34, O 2.53, O 2.76, Na 3.11", "next_site_eV": 1.5, "neighbours_there_Å": "O 2.15, O 2.15, O 2.16, O 2.21, O 2.42, O 2.48", "guest_moves_Å": 2.1, "film's_largest_move_Å": 2.4, "lesser_sites_passed": 2}, {"top_eV": 2.51, "neighbours_at_the_top_Å": "O 2.07, O 2.08, O 2.09, O 2.40, Na 3.34", "next_site_eV": 1.9, "neighbours_there_Å": "O 2.06, O 2.14, O 2.34, O 2.35, O 2.40, O 2.72, Na 2.74, Na 3.37", "guest_moves_Å": 2.7, "film's_largest_move_Å": 1.8, "lesser_sites_passed": 3}, {"top_eV": 2.14, "neighbours_at_the_top_Å": "O 2.06, O 2.06, O 2.16, O 2.28, Na 3.24, Na 3.65", "next_site_eV": 0.8, "neighbours_there_Å": "O 2.04, O 2.10, O 2.12, O 2.14, O 2.71", "guest_moves_Å": 2.5, "film's_largest_move_Å": 4.3, "lesser_sites_passed": 4}, {"top_eV": 2.0, "neighbours_at_the_top_Å": "O 1.89, O 2.03, O 2.03, O 2.49", "next_site_eV": 0.79, "neighbours_there_Å": "O 1.94, O 2.08, O 2.08, O 2.29, O 2.38", "guest_moves_Å": 2.1, "film's_largest_move_Å": 2.7, "lesser_sites_passed": 1}, {"top_eV": 1.47, "neighbours_at_the_top_Å": "O 1.93, O 2.00, O 2.02, O 2.69, Na 2.96", "next_site_eV": 0.85, "neighbours_there_Å": "O 2.01, O 2.05, O 2.10, O 2.11", "guest_moves_Å": 1.8, "film's_largest_move_Å": 2.3}], "film's_bonds_changed_at_the_end": {"broken": {"Na–O": 18}, "made": {"Na–O": 25}}, "lasting_change_in_the_film_eV": 0.12}}, "cell 2": {"search": "373 pulls (37 of them drawing together atoms of the film that had lost a bond) and 6 bands met 266 sites and 34 converged saddles, in 20,951 force calls, of which the last 4,384 gained little or nothing.", "barrier_eV": {"r²SCAN": 2.55, "r²SCAN+rVV10": 2.55, "PBEsol": 2.71, "HSE06": 2.49, "DD-PBE0": 2.59}, "r²SCAN": {"lowest_site": {"film's_bonds_changed": {"broken": {"Na–O": 6, "Si–O": 1}, "made": {"Na–O": 4}}, "neighbours_Å": "O 2.00, O 2.01, O 2.10, O 2.14, O 2.51, Na 3.22", "guest's_Bader_charge_e": 1.56, "cell's_moment_μB": 2.0, "guest's_Hirshfeld_moment_μB": 1.54, "highest_filled_level": {"over_the_film's_valence_edge_eV": 3.79, "share_on_the_guest": 0.76}, "film's_strain_energy_eV": 7.98, "atoms_within_3.6_Å_of_the_guest_xyz": "O -0.14 1.98 -0.22; O 1.83 0.23 0.81; O -1.79 -0.39 -1.04; O -1.21 -0.43 1.71; O 0.32 -2.49 -0.05; Na -2.02 -2.21 0.44; Na -2.76 1.06 0.87; Na 2.85 -0.82 -0.98; Si -0.49 -0.88 3.05; Na 0.44 -0.50 -3.15; Na 2.35 2.21 -0.61; Si -2.48 0.61 -2.08; Si 2.19 0.60 2.40; Si -0.52 3.28 0.59; O 1.07 -0.44 3.23; Na 1.82 -2.40 1.79"}, "highest_top": {"distance_from_the_lowest_site_Å": 3.9, "film's_bonds_changed_since_then": {"broken": {"Na–O": 15}, "made": {"Na–O": 13}}, "neighbours_Å": "O 2.00, O 2.03, O 2.20, O 2.56", "guest's_Bader_charge_e": 1.57, "cell's_moment_μB": 2.0, "guest's_Hirshfeld_moment_μB": 1.75, "highest_filled_level": {"over_the_film's_valence_edge_eV": 2.64, "share_on_the_guest": 0.84}, "lowest_empty_level": {"over_the_film's_valence_edge_eV": 3.82, "share_on_the_guest": 0.68}, "film's_strain_energy_eV": 9.01, "atoms_within_3.6_Å_of_the_guest_xyz": "O -1.40 0.38 -1.37; O 1.16 1.58 0.53; O 0.78 -1.47 1.44; O 2.07 -1.34 -0.71; O -2.07 2.11 0.69; O -0.39 -1.88 -2.38; Na 0.42 0.15 -3.09; Si 2.04 -2.29 0.65; Si 1.25 2.84 -0.46; O -1.60 -2.51 1.27; Si -0.38 -2.31 2.35; Na 1.66 0.99 2.81; Na -2.47 -2.13 -1.09; O -0.26 3.37 -0.83; Si -2.42 1.14 -2.31; O 1.92 2.32 -1.88"}, "hops": [{"top_eV": 2.55, "neighbours_at_the_top_Å": "O 2.00, O 2.03, O 2.20, O 2.56", "next_site_eV": 1.33, "neighbours_there_Å": "O 1.99, O 2.02, O 2.29, O 2.78, Si 2.80", "guest_moves_Å": 6.2, "film's_largest_move_Å": 5.0, "lesser_sites_passed": 10}, {"top_eV": 2.45, "neighbours_at_the_top_Å": "O 1.96, O 2.16, O 2.53, Si 2.79", "next_site_eV": 1.31, "neighbours_there_Å": "O 2.06, O 2.28, O 2.37, O 2.39, Si 2.77", "guest_moves_Å": 0.7, "film's_largest_move_Å": 2.8, "lesser_sites_passed": 4}, {"top_eV": 2.46, "neighbours_at_the_top_Å": "O 2.11, O 2.32, O 2.48, O 2.49, Si 2.63, Na 2.92", "next_site_eV": 1.35, "neighbours_there_Å": "O 1.92, O 2.21, O 2.45, Si 2.65, Na 3.06", "guest_moves_Å": 1.5, "film's_largest_move_Å": 2.1, "lesser_sites_passed": 6}, {"top_eV": 2.18, "neighbours_at_the_top_Å": "O 1.90, O 2.38, Si 2.75, O 2.77, Na 3.01, Na 3.15", "next_site_eV": 1.25, "neighbours_there_Å": "O 2.01, O 2.04, O 2.11, Si 2.77, Na 3.21", "guest_moves_Å": 2.1, "film's_largest_move_Å": 1.7, "lesser_sites_passed": 2}, {"top_eV": 2.52, "neighbours_at_the_top_Å": "O 2.04, O 2.06, O 2.10, O 2.56, Na 2.75, Na 3.41", "next_site_eV": 1.16, "neighbours_there_Å": "O 2.00, O 2.08, O 2.10, O 2.13, Na 3.64", "guest_moves_Å": 1.9, "film's_largest_move_Å": 2.5, "lesser_sites_passed": 1}, {"top_eV": 1.7, "neighbours_at_the_top_Å": "O 2.07, O 2.16, O 2.18, O 2.41, O 2.41", "next_site_eV": 1.6, "neighbours_there_Å": "O 2.02, O 2.10, O 2.14, O 2.31", "guest_moves_Å": 1.3, "film's_largest_move_Å": 0.9}], "film's_bonds_changed_at_the_end": {"broken": {"Na–O": 31, "Si–O": 2}, "made": {"Na–O": 28, "Si–O": 3}}, "lasting_change_in_the_film_eV": 0.18}}}, "run_times": ["further relaxations at one charge, in r²SCAN at the searches' cutoff, in our DFT code, 2 runs (109 atoms): 182 to 197 s each on one H100.", "a stretch of the search for hops, in r²SCAN at the searches' cutoff, in our DFT code, 6 runs (109 atoms): 268 to 4,226 s each on one H100.", "searches for saddles and their ends with a learned potential, and not DFT, 4 runs (109 atoms): 830 to 1,121 s each on one shared H100.", "single points in r²SCAN, with the search for lower states, in our DFT code, 8 runs (108 to 109 atoms): 123 to 1,151 s each on 8 vCPUs (AMD EPYC 9755).", "single points in r²SCAN, then r²SCAN+rVV10, then PBEsol, with the search for lower states, in our DFT code, 6 runs (109 atoms): 263 to 390 s each on 8 vCPUs (AMD EPYC 9755).", "single points in HSE06, then DD-PBE0, with the search for lower states, in our DFT code, 6 runs (109 atoms): 44 to 66 s each on one H100.", "relaxations of the film with the guest taken out, in r²SCAN at the searches' cutoff, in our DFT code, 2 runs (108 atoms): 517 to 590 s each on 4 vCPUs (AMD EPYC 9755)."]}